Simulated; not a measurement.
{"formula": "Cs2La2CeS6", "space_group": "C2/m", "property": "band gap", "method": {"name": "HSE06, without phonons or spin–orbit coupling, but for the values that name the coupling", "program": "dft", "known_error": "In our three tests on gaps that end in an empty f level, HSE06 without spin–orbit coupling lay 0 to 1.1 eV above the measured optical gap."}, "notes": ["Coordinates of k are in the reciprocal axes of the conventional cell.", "The remaining notes are on the crystal's structure and ground state.", "r²SCAN leaves the 4f electron of trivalent Ce at the Fermi level, which can make an insulator a metal. A partly filled 4f shell has several states in r²SCAN, and a calculation can end in one that is up to 0.1 eV per atom above the lowest."], "caution": "The crystal's structure or ground state is in some doubt; see the notes after the results.", "structure": {"cell": {"a": 7.332, "b": 12.617, "c": 8.477, "beta": 106.99}, "sites": [["Cs", "4g", 0, 0.17, 0], ["La", "4h", 0, 0.3342, 0.5], ["Ce", "2c", 0, 0, 0.5], ["S", "4i", 0.253, 0, 0.3188], ["S", "8j", 0.2195, 0.1602, 0.6809]], "relaxed_in": "r²SCAN+rVV10", "starting_structure": "a calculated one from the Alexandria database"}, "values": {"band_gap_eV": 2.54, "gap_type": "direct", "valence_top_at": "zone-boundary point k = (0, 1, 0)", "conduction_bottom_at": "zone-boundary point k = (0, 1, 0)", "least_direct_gap_eV": 2.54, "band_gap_with_spin_orbit_eV": 2.46}, "ground_state": {"method": "r²SCAN+rVV10", "program": "dft", "energy_above_hull_meV_per_atom": 42, "band_gap_eV": 1.47, "magnetic_order": "none"}, "notes_on_the_results": {"notes": ["The gap with spin–orbit coupling is HSE06's, less the 0.08 eV that the coupling takes from the gap in r²SCAN on this structure.", "The remaining notes are on the crystal's structure and ground state.", "Its Ce comes out tetravalent, with no moment, which is doubtful in a compound without N, O, F or Cl: in our tests Ce was trivalent in all 30 such compounds that had a gap and a measured structure, though most of their formulas ask for that. So the real crystal, if it exists, may have moments on Ce, and then a narrower gap or none, whatever the method's usual error."]}, "run_times": {"this_property": ["HSE06 single point with band energies (11 atoms, 45 k-points, bands at 7 k-points): 10 min on 16 vCPUs (Intel Xeon).", "r²SCAN single point, 2 runs (11 atoms): 15 s (24 k-points) and 31 s (100 k-points) on 4 vCPUs (Intel Xeon).", "r²SCAN single point with band energies (11 atoms, 24 k-points, bands at 77 k-points): 15 s on 16 vCPUs (Intel Xeon).", "r²SCAN single point with band energies (11 atoms, 24 k-points, bands at 32 k-points): 24 s on 4 vCPUs (Intel Xeon).", "r²SCAN+SOC single point with band energies (11 atoms, 24 k-points, with a search for the band edges over many further k-points): 23 s on 16 vCPUs (Intel Xeon).", "Together these used 3.0 vCPU-hours.", "Of these, the runs added for a study of the band edges with spin–orbit coupling (methods run: r²SCAN, r²SCAN+SOC) used 15 vCPU-minutes.", "A calculation may also rest on runs that weren't added for it."]}}